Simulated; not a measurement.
{"formula": "Li2U3O7(PO4)2", "space_group": "I4_1/amd", "property": "infrared spectrum", "method": {"name": "r²SCAN, from the harmonic vibrations at Γ and the Born charges", "program": "dft", "known_error": "In our tests of r²SCAN on 200 measured infrared and Raman lines of 41 crystals, half of the frequencies were within 1.6% and nine in ten within 7%, soft ones worst, but no intensity was compared with a measurement."}, "notes": ["By symmetry, the optical modes are 10A1g + 12B1g + 3B2g + 19Eg, seen in Raman spectra alone; 11A2u + 18Eu, seen in infrared spectra alone; and 3A1u + 3A2g + 3B1u + 10B2u, seen in neither.", "Only a few kinds of bond are examined in naming a mode's motion, so it may also stretch others.", "The lines are at their harmonic, transverse frequencies. Stability away from Γ wasn't calculated. Intensities are areas, averaged over directions and for a mole of the formula as it's written. A relative one has the largest as 100, and is null where symmetry forbids the line. Brackets give the direction of the field that is absorbed. Only the main shares of the kinetic energy are given.", "In our test on UO₂F₂, two programs' U–O stretches differed by 5 to 7%.", "The values leave out spin–orbit coupling.", "The remaining notes are on the crystal's structure and ground state.", "Where empty 5f levels set the gap, that in r²SCAN can be far narrower than a hybrid functional's, and we haven't tested it against measurement.", "With spin–orbit coupling a gap in r²SCAN is usually too narrow, so it needn't be nearer the real one than the gap without."], "caution": "Some of these results are doubtful; see the notes after them.", "values": {"infrared_active_lines": 29, "strongest_line_cm-1": 971, "its_intensity_km_per_mol": 3430, "total_intensity_km_per_mol": 17908, "highest_polar_longitudinal_frequency_cm-1": 1089, "lines": [{"frequency_cm-1": 37, "symmetry": "B1u", "relative_intensity": null, "raman_active": false, "kinetic_energy": "O 100%", "motion": "turns PO₄ groups"}, {"frequency_cm-1": 42, "symmetry": "Eu (⊥ c)", "relative_intensity": 0, "raman_active": false, "kinetic_energy": "U 71%, O 24%"}, {"frequency_cm-1": 46, "symmetry": "Eg", "relative_intensity": null, "raman_active": true, "kinetic_energy": "U 72%, O 21%"}, {"frequency_cm-1": 59, "symmetry": "Eg", "relative_intensity": null, "raman_active": true, "kinetic_energy": "U 71%, O 27%"}, {"frequency_cm-1": 62, "symmetry": "Eu (⊥ c)", "relative_intensity": 0, "raman_active": false, "kinetic_energy": "U 78%, O 19%"}, {"frequency_cm-1": 67, "symmetry": "B1g", "relative_intensity": null, "raman_active": true, "kinetic_energy": "U 83%"}, {"frequency_cm-1": 85, "symmetry": "Eg", "relative_intensity": null, "raman_active": true, "kinetic_energy": "O 58%, U 31%"}, {"frequency_cm-1": 87, "symmetry": "A2u (∥ c)", "relative_intensity": 0, "raman_active": false, "kinetic_energy": "U 87%"}, {"frequency_cm-1": 93, "symmetry": "Eg", "relative_intensity": null, "raman_active": true, "kinetic_energy": "U 50%, O 44%"}, {"frequency_cm-1": 93, "symmetry": "B1g", "relative_intensity": null, "raman_active": true, "kinetic_energy": "U 89%"}, {"frequency_cm-1": 99, "symmetry": "Eu (⊥ c)", "relative_intensity": 0, "raman_active": false, "kinetic_energy": "O 89%"}, {"frequency_cm-1": 101, "symmetry": "A2g", "relative_intensity": null, "raman_active": false, "kinetic_energy": "O 100%", "motion": "turns PO₄ groups"}, {"frequency_cm-1": 109, "symmetry": "A1u", "relative_intensity": null, "raman_active": false, "kinetic_energy": "O 100%"}, {"frequency_cm-1": 131, "symmetry": "Eu (⊥ c)", "relative_intensity": 0, "raman_active": false, "kinetic_energy": "O 80%"}, {"frequency_cm-1": 133, "symmetry": "Eg", "relative_intensity": null, "raman_active": true, "kinetic_energy": "O 77%, Li 21%"}, {"frequency_cm-1": 139, "symmetry": "B2u", "relative_intensity": null, "raman_active": false, "kinetic_energy": "U 60%, O 27%"}, {"frequency_cm-1": 148, "symmetry": "B2g", "relative_intensity": null, "raman_active": true, "kinetic_energy": "O 100%"}, {"frequency_cm-1": 149, "symmetry": "A1g", "relative_intensity": null, "raman_active": true, "kinetic_energy": "U 59%, O 32%"}, {"frequency_cm-1": 170, "symmetry": "Eu (⊥ c)", "relative_intensity": 6, "raman_active": false, "kinetic_energy": "O 65%, Li 22%"}, {"frequency_cm-1": 171, "symmetry": "Eg", "relative_intensity": null, "raman_active": true, "kinetic_energy": "O 80%"}, {"frequency_cm-1": 172, "symmetry": "B2g", "relative_intensity": null, "raman_active": true, "kinetic_energy": "O 100%"}, {"frequency_cm-1": 184, "symmetry": "A2g", "relative_intensity": null, "raman_active": false, "kinetic_energy": "O 100%"}, {"frequency_cm-1": 189, "symmetry": "Eu (⊥ c)", "relative_intensity": 0, "raman_active": false, "kinetic_energy": "O 52%, Li 42%"}, {"frequency_cm-1": 190, "symmetry": "Eg", "relative_intensity": null, "raman_active": true, "kinetic_energy": "O 74%"}, {"frequency_cm-1": 194, "symmetry": "B2u", "relative_intensity": null, "raman_active": false, "kinetic_energy": "O 65%"}, {"frequency_cm-1": 195, "symmetry": "A2u (∥ c)", "relative_intensity": 7, "raman_active": false, "kinetic_energy": "O 49%, U 24%, P 20%", "motion": "shifts PO₄ groups"}, {"frequency_cm-1": 198, "symmetry": "Eu (⊥ c)", "relative_intensity": 4, "raman_active": false, "kinetic_energy": "O 74%"}, {"frequency_cm-1": 199, "symmetry": "B1g", "relative_intensity": null, "raman_active": true, "kinetic_energy": "O 59%, P 26%", "motion": "shifts PO₄ groups"}, {"frequency_cm-1": 201, "symmetry": "A1g", "relative_intensity": null, "raman_active": true, "kinetic_energy": "O 47%, U 25%, P 20%", "motion": "shifts PO₄ groups"}, {"frequency_cm-1": 205, "symmetry": "Eg", "relative_intensity": null, "raman_active": true, "kinetic_energy": "O 52%, Li 37%"}, {"frequency_cm-1": 205, "symmetry": "A1u", "relative_intensity": null, "raman_active": false, "kinetic_energy": "O 100%", "motion": "turns PO₄ groups"}, {"frequency_cm-1": 213, "symmetry": "B1u", "relative_intensity": null, "raman_active": false, "kinetic_energy": "O 100%"}, {"frequency_cm-1": 224, "symmetry": "Eu (⊥ c)", "relative_intensity": 32, "raman_active": false, "kinetic_energy": "O 75%, U 22%"}, {"frequency_cm-1": 234, "symmetry": "Eg", "relative_intensity": null, "raman_active": true, "kinetic_energy": "O 77%, U 22%"}, {"frequency_cm-1": 242, "symmetry": "Eu (⊥ c)", "relative_intensity": 2, "raman_active": false, "kinetic_energy": "O 87%"}, {"frequency_cm-1": 247, "symmetry": "Eu (⊥ c)", "relative_intensity": 13, "raman_active": false, "kinetic_energy": "O 80%"}, {"frequency_cm-1": 249, "symmetry": "Eg", "relative_intensity": null, "raman_active": true, "kinetic_energy": "O 86%"}, {"frequency_cm-1": 259, "symmetry": "A2u (∥ c)", "relative_intensity": 6, "raman_active": false, "kinetic_energy": "O 91%"}, {"frequency_cm-1": 261, "symmetry": "B1g", "relative_intensity": null, "raman_active": true, "kinetic_energy": "O 86%"}, {"frequency_cm-1": 264, "symmetry": "Eg", "relative_intensity": null, "raman_active": true, "kinetic_energy": "O 75%"}, {"frequency_cm-1": 264, "symmetry": "Eu (⊥ c)", "relative_intensity": 0, "raman_active": false, "kinetic_energy": "O 92%"}, {"frequency_cm-1": 276, "symmetry": "A1g", "relative_intensity": null, "raman_active": true, "kinetic_energy": "O 80%, U 15%"}, {"frequency_cm-1": 277, "symmetry": "Eg", "relative_intensity": null, "raman_active": true, "kinetic_energy": "O 88%"}, {"frequency_cm-1": 283, "symmetry": "Eu (⊥ c)", "relative_intensity": 11, "raman_active": false, "kinetic_energy": "O 91%", "motion": "turns PO₄ groups"}, {"frequency_cm-1": 283, "symmetry": "Eg", "relative_intensity": null, "raman_active": true, "kinetic_energy": "O 90%", "motion": "turns PO₄ groups"}, {"frequency_cm-1": 301, "symmetry": "B2u", "relative_intensity": null, "raman_active": false, "kinetic_energy": "O 65%, U 26%"}, {"frequency_cm-1": 348, "symmetry": "A2g", "relative_intensity": null, "raman_active": false, "kinetic_energy": "O 100%", "motion": "bends PO₄ groups"}, {"frequency_cm-1": 355, "symmetry": "B1u", "relative_intensity": null, "raman_active": false, "kinetic_energy": "O 100%", "motion": "bends PO₄ groups"}, {"frequency_cm-1": 358, "symmetry": "A2u (∥ c)", "relative_intensity": 34, "raman_active": false, "kinetic_energy": "Li 87%"}, {"frequency_cm-1": 364, "symmetry": "B2g", "relative_intensity": null, "raman_active": true, "kinetic_energy": "O 100%", "motion": "bends PO₄ groups"}, {"frequency_cm-1": 367, "symmetry": "A1g", "relative_intensity": null, "raman_active": true, "kinetic_energy": "Li 86%"}, {"frequency_cm-1": 371, "symmetry": "A1u", "relative_intensity": null, "raman_active": false, "kinetic_energy": "O 100%", "motion": "bends PO₄ groups"}, {"frequency_cm-1": 377, "symmetry": "B1g", "relative_intensity": null, "raman_active": true, "kinetic_energy": "Li 81%, O 18%"}, {"frequency_cm-1": 379, "symmetry": "B2u", "relative_intensity": null, "raman_active": false, "kinetic_energy": "Li 83%, O 16%"}, {"frequency_cm-1": 448, "symmetry": "A2u (∥ c)", "relative_intensity": 25, "raman_active": false, "kinetic_energy": "O 98%", "motion": "bends PO₄ groups"}, {"frequency_cm-1": 463, "symmetry": "B1g", "relative_intensity": null, "raman_active": true, "kinetic_energy": "O 100%", "motion": "bends PO₄ groups"}, {"frequency_cm-1": 469, "symmetry": "A1g", "relative_intensity": null, "raman_active": true, "kinetic_energy": "O 100%", "motion": "bends PO₄ groups"}, {"frequency_cm-1": 485, "symmetry": "B2u", "relative_intensity": null, "raman_active": false, "kinetic_energy": "O 97%", "motion": "bends PO₄ groups"}, {"frequency_cm-1": 520, "symmetry": "Eu (⊥ c)", "relative_intensity": 4, "raman_active": false, "kinetic_energy": "O 69%, P 27%", "motion": "bends PO₄ groups"}, {"frequency_cm-1": 520, "symmetry": "Eg", "relative_intensity": null, "raman_active": true, "kinetic_energy": "O 70%, P 28%", "motion": "bends PO₄ groups"}, {"frequency_cm-1": 528, "symmetry": "Eu (⊥ c)", "relative_intensity": 2, "raman_active": false, "kinetic_energy": "O 66%, P 26%", "motion": "bends PO₄ groups"}, {"frequency_cm-1": 538, "symmetry": "Eg", "relative_intensity": null, "raman_active": true, "kinetic_energy": "O 61%, P 25%", "motion": "bends PO₄ groups"}, {"frequency_cm-1": 574, "symmetry": "Eg", "relative_intensity": null, "raman_active": true, "kinetic_energy": "Li 82%"}, {"frequency_cm-1": 577, "symmetry": "Eu (⊥ c)", "relative_intensity": 19, "raman_active": false, "kinetic_energy": "Li 85%"}, {"frequency_cm-1": 586, "symmetry": "A2u (∥ c)", "relative_intensity": 35, "raman_active": false, "kinetic_energy": "O 98%", "motion": "stretches U–O"}, {"frequency_cm-1": 588, "symmetry": "B1g", "relative_intensity": null, "raman_active": true, "kinetic_energy": "O 83%", "motion": "stretches U–O"}, {"frequency_cm-1": 639, "symmetry": "A2u (∥ c)", "relative_intensity": 2, "raman_active": false, "kinetic_energy": "O 72%, P 27%", "motion": "bends PO₄ groups"}, {"frequency_cm-1": 640, "symmetry": "A1g", "relative_intensity": null, "raman_active": true, "kinetic_energy": "O 68%, P 30%", "motion": "bends PO₄ groups"}, {"frequency_cm-1": 658, "symmetry": "B1g", "relative_intensity": null, "raman_active": true, "kinetic_energy": "O 85%", "motion": "bends PO₄ groups"}, {"frequency_cm-1": 662, "symmetry": "B2u", "relative_intensity": null, "raman_active": false, "kinetic_energy": "O 73%, P 25%", "motion": "bends PO₄ groups"}, {"frequency_cm-1": 837, "symmetry": "A1g", "relative_intensity": null, "raman_active": true, "kinetic_energy": "O 98%", "motion": "stretches U–O"}, {"frequency_cm-1": 844, "symmetry": "B2u", "relative_intensity": null, "raman_active": false, "kinetic_energy": "O 100%", "motion": "stretches U–O"}, {"frequency_cm-1": 862, "symmetry": "A2u (∥ c)", "relative_intensity": 0, "raman_active": false, "kinetic_energy": "O 98%", "motion": "stretches U–O"}, {"frequency_cm-1": 863, "symmetry": "B2u", "relative_intensity": null, "raman_active": false, "kinetic_energy": "O 98%", "motion": "stretches U–O"}, {"frequency_cm-1": 867, "symmetry": "B1g", "relative_intensity": null, "raman_active": true, "kinetic_energy": "O 97%", "motion": "stretches U–O"}, {"frequency_cm-1": 880, "symmetry": "A1g", "relative_intensity": null, "raman_active": true, "kinetic_energy": "O 100%", "motion": "stretches U–O"}, {"frequency_cm-1": 895, "symmetry": "Eg", "relative_intensity": null, "raman_active": true, "kinetic_energy": "O 88%", "motion": "stretches U–O"}, {"frequency_cm-1": 904, "symmetry": "Eu (⊥ c)", "relative_intensity": 53, "raman_active": false, "kinetic_energy": "O 88%", "motion": "stretches U–O"}, {"frequency_cm-1": 946, "symmetry": "A2u (∥ c)", "relative_intensity": 14, "raman_active": false, "kinetic_energy": "O 88%", "motion": "stretches U–O"}, {"frequency_cm-1": 963, "symmetry": "B1g", "relative_intensity": null, "raman_active": true, "kinetic_energy": "O 89%", "motion": "stretches U–O"}, {"frequency_cm-1": 971, "symmetry": "Eu (⊥ c)", "relative_intensity": 100, "raman_active": false, "kinetic_energy": "O 59%, P 41%", "motion": "stretches P–O antisymmetrically"}, {"frequency_cm-1": 982, "symmetry": "A2u (∥ c)", "relative_intensity": 6, "raman_active": false, "kinetic_energy": "O 97%", "motion": "stretches P–O symmetrically"}, {"frequency_cm-1": 987, "symmetry": "B1g", "relative_intensity": null, "raman_active": true, "kinetic_energy": "O 98%", "motion": "stretches P–O symmetrically"}, {"frequency_cm-1": 988, "symmetry": "B2u", "relative_intensity": null, "raman_active": false, "kinetic_energy": "O 100%", "motion": "stretches P–O symmetrically"}, {"frequency_cm-1": 991, "symmetry": "A1g", "relative_intensity": null, "raman_active": true, "kinetic_energy": "O 100%", "motion": "stretches P–O symmetrically"}, {"frequency_cm-1": 992, "symmetry": "Eg", "relative_intensity": null, "raman_active": true, "kinetic_energy": "O 58%, P 42%", "motion": "stretches P–O antisymmetrically"}, {"frequency_cm-1": 994, "symmetry": "Eu (⊥ c)", "relative_intensity": 94, "raman_active": false, "kinetic_energy": "O 57%, P 43%", "motion": "stretches P–O antisymmetrically"}, {"frequency_cm-1": 1000, "symmetry": "Eg", "relative_intensity": null, "raman_active": true, "kinetic_energy": "O 60%, P 40%", "motion": "stretches P–O antisymmetrically"}, {"frequency_cm-1": 1032, "symmetry": "A2u (∥ c)", "relative_intensity": 53, "raman_active": false, "kinetic_energy": "O 60%, P 39%", "motion": "stretches P–O antisymmetrically"}, {"frequency_cm-1": 1097, "symmetry": "B1g", "relative_intensity": null, "raman_active": true, "kinetic_energy": "O 61%, P 39%", "motion": "stretches P–O antisymmetrically"}, {"frequency_cm-1": 1099, "symmetry": "B2u", "relative_intensity": null, "raman_active": false, "kinetic_energy": "O 60%, P 39%", "motion": "stretches P–O antisymmetrically"}, {"frequency_cm-1": 1116, "symmetry": "A1g", "relative_intensity": null, "raman_active": true, "kinetic_energy": "O 61%, P 38%", "motion": "stretches P–O antisymmetrically"}]}, "structure": {"origin_choice": 2, "cell": {"a": 7.146, "c": 25.244}, "sites": [["Li", "8e", 0, 0.25, 0.0605], ["U", "4a", 0, 0.75, 0.125], ["U", "8e", 0, 0.25, 0.2913], ["P", "8e", 0, 0.25, 0.1634], ["O", "4b", 0, 0.25, 0.375], ["O", "8e", 0, 0.25, 0.8049], ["O", "16h", 0, 0.0016, 0.7116], ["O", "16h", 0, 0.0788, 0.1266], ["O", "16h", 0, 0.0823, 0.5481]], "relaxed_in": "r²SCAN", "starting_structure": "a measured one from the Crystallography Open Database"}, "ground_state": {"method": "r²SCAN", "program": "dft", "energy_above_hull_meV_per_atom": 0, "magnetic_order": "none"}, "notes_on_the_results": {"notes": ["The second strongest line, at 994 cm⁻¹, is 94% as strong as the strongest, so a small error could make them change places.", "The Born charges, as means over directions and each element's atoms, are 1.23 for Li, 5.22 for U, 4.03 for P and −1.74 for O. A line's dipole needn't follow from the mean Born charges, since their principal values run from 0.92 to 1.61 for Li and from −5.66 to −0.59 for O.", "The remaining notes are on the crystal's structure and ground state.", "The ground state's band edges weren't searched for again with spin–orbit coupling, so its gap with that may be too wide."]}, "run_times": {"this_property": ["r²SCAN DFPT Γ-point phonons, permittivity and Born charges with their ground state (44 atoms, 32 k-points, 32-point k-mesh for the field's response in a reduced basis): 41 min on 32 vCPUs (Intel Xeon)."]}}